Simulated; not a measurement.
{"formula": "RbPbLaCl6", "space_group": "P-31c", "property": "refractive index and optical absorption", "method": {"name": "r²SCAN with spin–orbit coupling, by independent particles, with the shift that would give HSE06's gap without the coupling, and without excitons, local fields or phonons", "program": "dft", "known_error": "In our tests it missed 15 measured gaps of compounds of Tl, Pb or Bi by 0.4 eV on average, mostly too low, and eight refractive indices were 4% too high."}, "notes": ["Each transition is smeared by 0.1 eV, which limits how well an onset is placed.", "r²SCAN misplaces the f levels of La, so the transitions from or to them are unreliable.", "In our tests on five halides of Tl or Pb, HSE06's gap with the coupling was 0.4 to 1.0 eV narrower than the measured one.", "The remaining notes are on the crystal's structure and ground state.", "Without spin–orbit coupling, the gap in r²SCAN+rVV10 of a halide of Tl or Pb is typically about 10% too narrow.", "With spin–orbit coupling a gap in r²SCAN+rVV10 is usually too narrow, so it needn't be nearer the real one than the gap without."], "values": {"refractive_index_at_long_wavelengths": 1.72, "electronic_permittivity": 2.94, "refractive_index_at_589_nm": 1.75, "refractive_index_at_589_nm_by_polarisation": {"across c": 1.77, "along c": 1.71}, "birefringence_at_long_wavelengths": 0.046, "birefringence_at_589_nm": 0.051, "abbe_number": 31, "onset_of_direct_absorption_at_1_per_μm_eV": 5.39, "onset_above_band_gap_eV": 0.08, "onset_of_direct_absorption_at_10_per_μm_eV": 5.39, "direct_absorption_at_589_nm_per_μm": 0, "efficiency_of_an_ideal_solar_cell_0.5_μm_thick_by_direct_absorption_percent": 0.0}, "structure": {"cell": {"a": 7.501, "c": 13.012}, "sites": [["Rb", "2b", 0, 0, 0], ["Pb", "2c", "1/3", "2/3", 0.25], ["La", "2d", "2/3", "1/3", 0.25], ["Cl", "12i", 0.0092, 0.3741, 0.6303]], "relaxed_in": "r²SCAN+rVV10", "starting_structure": "a calculated one from the Alexandria database"}, "ground_state": {"method": "r²SCAN+rVV10", "program": "dft", "energy_above_hull_meV_per_atom": 94, "magnetic_order": "none"}, "notes_on_the_results": {"notes": ["Every transition is moved up by 1.17 eV, which without the coupling would make the least direct gap 5.79 eV, as in HSE06. The coupling narrows r²SCAN's least direct gap by 0.40 eV, to 4.23 eV, which the shift makes 5.39 eV. It narrows r²SCAN's band gap by 0.41 eV, and the same change turns the 5.72 eV in HSE06 into 5.31 eV.", "Up to 12 eV, the mean ε₂, smoothed by 0.1 eV, has peaks of 2.9 at 5.5 eV, 4.5 at 6.7 eV, 4.9 at 8.1 eV and 4.0 at 9.9 eV.", "Without the coupling, by the same functional and shift, absorption would reach 1 per μm at 5.79 eV, which is 0.07 eV above its band gap of 5.72 eV; the index at 589 nm would be 1.73; the Abbe number would be 34.3; a film's efficiency would be 0.0%.", "HSE06's own gap with the coupling is 4.82 eV, where this spectrum takes 5.31."]}, "run_times": {"this_property": ["r²SCAN single point, 2 runs (18 atoms): 15 s (18 k-points) and 23 s (75 k-points) on 4 vCPUs (Intel Xeon).", "r²SCAN single point with band energies (18 atoms, 18 k-points, bands at 26 k-points): 16 s on 16 vCPUs (Intel Xeon).", "r²SCAN single point with band energies (18 atoms, 18 k-points, bands at 9 k-points): 22 s on 4 vCPUs (Intel Xeon).", "HSE06 single point with band energies (18 atoms, 12 k-points, bands at 3 k-points): 46 s on 16 vCPUs (Intel Xeon).", "r²SCAN+SOC single point with band energies (18 atoms, 18 k-points, with a search for the band edges over many further k-points): 40 s on 16 vCPUs (Intel Xeon).", "r²SCAN+SOC single point with independent-particle optics (18 atoms, 48 k-points, 1,296-point k-mesh for the optics, 416 bands): 16 min on 16 vCPUs (Intel Xeon).", "r²SCAN single point with independent-particle optics (18 atoms, 48 k-points, 1,296-point k-mesh for the optics, 208 bands): 1.8 min on 16 vCPUs (Intel Xeon).", "r²SCAN single point with independent-particle optics (18 atoms, 48 k-points, 208 bands, k·p interpolation between the k-points): 1.9 min on 4 vCPUs (Intel Xeon).", "Together these used 5.4 vCPU-hours."]}}